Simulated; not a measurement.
{"formula": "SnTc(PO4)2", "space_group": "C2/m", "property": "band gap", "method": {"name": "HSE06, without phonons or spin–orbit coupling", "program": "dft", "known_error": "In our one test on a magnet of a 4d or 5d metal HSE06's gap was about 2 eV wider than the measured one, and in 44 magnetic insulators of 3d metals it missed by 0.7 eV on average."}, "notes": ["Whether the gap is direct is judged in the zone of the magnetic cell, which is twice as large as the crystal's primitive cell and folds its bands.", "Excitations within a partly filled d shell can absorb light far below this gap.", "Spin–orbit coupling, which is left out, may change this gap.", "The remaining notes are on the crystal's structure and ground state.", "r²SCAN can choose the wrong magnetic order, or give one to a crystal that really has none."], "values": {"band_gap_eV": 3.08, "gap_type": "indirect", "least_direct_gap_eV": 3.19, "band_gap_with_spin_orbit_eV": null}, "structure": {"cell": {"a": 8.061, "b": 5.249, "c": 7.397, "beta": 91.91}, "sites": [["Sn", "2a", 0, 0, 0], ["Tc", "2c", 0, 0, 0.5], ["P", "4i", 0.3628, 0, 0.7171], ["O", "4i", 0.24, 0, 0.5553], ["O", "4i", 0.292, 0, 0.9029], ["O", "8j", 0.0246, 0.259, 0.3012]], "relaxed_in": "r²SCAN", "starting_structure": "a calculated one from the Alexandria database"}, "ground_state": {"method": "r²SCAN", "program": "dft", "energy_above_hull_meV_per_atom": 56, "band_gap_eV": 1.85, "band_gap_with_spin_orbit_eV": 1.83, "magnetic_order": "antiferromagnetic"}, "notes_on_the_results": {"notes": ["HSE06 with spin–orbit coupling isn't set up here for magnets. The change that the coupling makes in r²SCAN would leave a gap of 3.07 eV, but what it does to this partly filled shell there needn't hold in HSE06."]}, "run_times": {"this_property": ["HSE06 single point with band energies (24 atoms, 32 k-points, bands at 3 k-points, spin-polarised): 37 s on 16 vCPUs (AMD EPYC)."]}}